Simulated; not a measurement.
{"material": "amorphous SiO₂/largely crystalline HfO₂ with an oxide layer of 75% Th and 25% Mg", "family": "dipole layers between amorphous silica and largely crystalline hafnia", "design": {"dopant": "Th", "codopant": "Mg", "share": 25}, "added_cations_1e14_per_cm2": {"Mg": 1.81, "Th": 5.44}, "method": "Learned potentials made this structure. NEP89 quenched the two films, and PET-MAD relaxed them, and then, with every mass set to 25 u, melted the middle of the stack at 5000 K, held it at 3200 K for 4.5 ps, cooled it to 1400 K in 9 ps and then to 100 K, and relaxed it. r²SCAN at 500 eV (PAW, Γ point, dipole correction) then relaxed it for up to 12 steps, towards 0.12 eV/Å. Atoms tagged 0 stayed where the potentials put them, and those tagged 2 moved as one body. The undoped stacks' and crystalline oxides' values were calculated beforehand in the DFT code, with the same PAW files. A threshold shift is the vacuum step of a blank, which is the same stack with a layer of HfO₂, less this stack's.", "check_against_measurements": "This method missed its check: for six elements, differences between mean shifts were 0.32 V off, where 0.25 was allowed and predicting no change gives 0.44. That supports a large change's direction, and not its size. The other quantities are unchecked. No measured shift was compared for Th.", "limits": "There is no silicon channel, gate metal or fixed charge, and the layer was put at the interface by hand. The potentials have no explicit long-range electrostatics. PET-MAD's energies favour large dipoles more than r²SCAN's do, so it probably exaggerates differences between layers. The slab's free faces can set its gap. The melt's height is fixed by an assumed volume for each oxide, which the added thickness mostly repeats.", "note": "This is one small glass. Its step scatters from glass to glass by 0.6 to 1.2 V, depending on the layer, so only the mean of many is a prediction. A state's shares are as the DFT code divides it among the atoms, and another division would give other shares.", "zero_of_the_shifts": "The blank only adds HfO₂ to HfO₂, which should shift nothing, yet its vacuum step lies 0.26 ± 0.05 V from that of the stack with no layer, for an unknown cause. So the zero of these shifts is unsure by about that much, and those from the blank were mostly more negative than the measured ones.", "threshold_shift_of_all_cells_V": {"mean": -0.426, "standard_error": 0.066, "cells": 126, "mean_from_the_stack_with_no_layer": -0.151}, "r2SCAN": {"vacuum_step_hafnia_less_silica_eV": -1.513, "slab_gap_eV": 3.682, "highest_filled_state_shares": {"O": 0.94, "Si": 0.04, "Hf": 0.0, "Th": 0.0, "Mg": 0.01}, "lowest_empty_state_shares": {"O": 0.41, "Si": 0.0, "Hf": 0.57, "Th": 0.02, "Mg": 0.0}, "threshold_shift_V": 0.497, "largest_force_left_eV_per_angstrom": 0.072, "dopants": {"Mg": {"effective_coordination_number": 4.13, "oxygen_bond_angstrom": 1.993, "share_of_its_oxygens_on_Si": 0.75, "share_of_its_oxygens_on_Hf": 0.0}, "Th": {"effective_coordination_number": 5.96, "oxygen_bond_angstrom": 2.359, "share_of_its_oxygens_on_Si": 0.33, "share_of_its_oxygens_on_Hf": 0.67}}, "Si_O_Si_bridges": 41, "oxygens_on_one_Si": 14, "O_O_bonds": 0}, "structure_from_the_learned_potentials": {"cell_angstrom": [10.5, 10.5, 29.0], "elements": "O Si O O O Si Si Si Si O O Si O O O O Si O O O O O O Si O Si O O O O O Si O O O O Si O O Si O O Si O Si Si O O O Si Si Si Si O Si Si O Si O O O Si Si O O O O O O O O O O Hf O O O Hf Hf Hf O O O Hf O O O O Hf Hf Hf Hf O Hf Hf O O O O O Hf Hf O O O Hf Hf Hf O O O O O O O Hf O O O O O O O Hf O O Hf Hf Hf O O Hf O O O O Hf O O O O O O Hf O O O Th Th O O O O O Th O Th O Mg Th O Th Mg O O O", "tags": "1001110111111100000110001101011101111010101110000101000111010000011100012222111221212111111121221122212122212222111211122112121221112211221122121111111111111111111111", "positions_angstrom": [[4.715, 10.068, 12.164], [4.524, 10.298, 5.703], [1.972, 4.996, 6.249], [3.069, 10.395, 9.648], [1.22, 4.611, 10.227], [3.312, 3.303, 12.634], [3.104, 3.962, 6.82], [0.461, 5.634, 11.252], [5.863, 9.731, 11.162], [0.956, 8.92, 9.874], [7.291, 6.115, 12.883], [8.462, 0.372, 15.281], [1.9, 2.461, 12.86], [7.505, 2.386, 9.661], [4.598, 0.019, 7.341], [3.506, 0.895, 5.04], [0.924, 6.164, 6.715], [7.426, 4.479, 6.097], [9.435, 8.549, 8.413], [1.758, 6.249, 12.174], [6.964, 0.434, 11.291], [1.912, 10.171, 6.645], [0.801, 6.593, 8.284], [9.848, 1.529, 6.048], [9.651, 0.132, 14.12], [6.111, 7.236, 12.665], [3.828, 8.836, 5.479], [9.2, 1.902, 11.714], [4.62, 3.964, 6.152], [4.535, 2.327, 13.063], [3.055, 8.322, 11.255], [0.084, 7.737, 9.225], [3.237, 8.404, 7.998], [3.306, 4.576, 13.594], [4.657, 6.566, 12.319], [3.41, 6.082, 10.131], [2.169, 9.564, 10.729], [7.57, 10.186, 7.297], [9.753, 4.882, 12.13], [2.565, 8.672, 6.524], [8.53, 9.7, 16.383], [9.697, 3.078, 6.454], [8.038, 4.827, 12.221], [6.606, 8.315, 11.6], [3.258, 6.797, 11.539], [2.15, 1.126, 5.923], [9.974, 0.565, 7.361], [9.91, 5.659, 6.331], [6.497, 2.114, 6.684], [2.847, 4.605, 9.854], [7.138, 0.727, 6.113], [8.184, 1.258, 10.636], [8.919, 4.444, 6.802], [8.658, 4.427, 8.421], [4.135, 9.626, 8.626], [7.38, 3.945, 9.301], [5.428, 9.401, 9.582], [4.629, 7.69, 15.16], [6.092, 4.233, 8.299], [1.74, 10.271, 12.122], [2.488, 2.455, 6.819], [8.942, 10.105, 8.179], [6.124, 3.7, 6.755], [1.508, 7.546, 6.041], [8.492, 1.073, 5.268], [7.404, 4.724, 10.731], [8.913, 0.203, 9.66], [10.141, 6.811, 10.506], [3.309, 4.565, 8.285], [6.03, 0.002, 5.167], [0.724, 1.404, 5.191], [3.47, 3.622, 10.994], [3.524, 2.797, 22.142], [5.274, 3.914, 22.423], [0.027, 5.324, 21.941], [5.267, 5.285, 23.892], [3.523, 4.277, 18.376], [5.186, 3.049, 18.635], [6.83, 0.434, 19.813], [7.027, 1.331, 23.533], [7.025, 0.074, 21.951], [1.859, 9.532, 20.195], [1.773, 0.034, 23.905], [2.317, 5.883, 14.711], [7.021, 8.048, 22.134], [7.122, 9.314, 18.709], [9.039, 1.853, 15.758], [5.774, 3.229, 15.844], [3.52, 0.367, 19.848], [5.294, 8.206, 18.649], [10.359, 5.602, 19.76], [1.835, 3.03, 18.659], [3.512, 5.325, 21.941], [7.043, 5.636, 19.817], [8.778, 3.912, 22.426], [8.771, 5.287, 23.893], [1.786, 6.049, 16.593], [0.535, 7.061, 14.572], [8.779, 0.035, 23.903], [5.274, 0.035, 23.906], [5.272, 9.165, 22.433], [3.493, 5.679, 19.849], [3.521, 0.073, 21.949], [5.204, 9.506, 20.329], [0.026, 2.798, 22.144], [3.518, 6.576, 23.527], [1.775, 3.915, 22.43], [0.161, 0.374, 19.773], [0.026, 0.075, 21.945], [0.02, 8.049, 22.137], [5.278, 2.478, 23.952], [1.767, 7.728, 23.956], [8.729, 1.088, 19.876], [5.266, 4.229, 20.299], [10.222, 6.834, 17.928], [3.526, 1.328, 23.533], [0.302, 1.654, 18.177], [0.622, 4.401, 14.745], [1.209, 9.382, 16.362], [1.777, 2.477, 23.96], [5.272, 7.725, 23.955], [8.531, 6.92, 16.015], [4.514, 6.128, 15.609], [7.019, 6.578, 23.522], [3.848, 9.754, 18.196], [7.017, 5.324, 21.937], [10.229, 5.768, 16.13], [8.772, 9.166, 22.429], [0.026, 1.326, 23.533], [5.161, 1.613, 20.127], [10.059, 9.273, 18.807], [8.57, 8.174, 17.701], [7.028, 2.798, 22.139], [8.768, 7.727, 23.954], [6.775, 6.881, 17.95], [3.584, 1.801, 17.981], [1.77, 9.166, 22.43], [3.52, 8.048, 22.142], [6.599, 1.546, 18.052], [1.758, 4.178, 20.304], [1.771, 5.286, 23.903], [8.776, 2.478, 23.96], [8.673, 6.801, 19.874], [0.02, 6.579, 23.526], [8.737, 4.366, 16.288], [5.347, 6.775, 20.147], [8.757, 4.195, 20.185], [8.796, 2.746, 17.886], [10.213, 2.623, 13.575], [3.229, 0.23, 14.832], [3.676, 7.053, 18.341], [6.876, 0.683, 14.864], [3.142, 7.854, 14.466], [5.065, 8.692, 16.364], [6.692, 5.294, 16.024], [1.638, 6.64, 19.907], [1.096, 9.23, 14.298], [5.909, 7.824, 14.162], [6.283, 2.45, 13.991], [1.703, 8.139, 18.107], [7.81, 3.65, 13.323], [4.77, 0.532, 16.225], [3.415, 0.678, 12.904], [6.807, 4.295, 18.214], [1.902, 1.581, 20.079], [0.197, 4.275, 18.159]]}, "structure_after_r2SCAN": {"cell_angstrom": [10.5, 10.5, 29.0], "elements": "O Si O O O Si Si Si Si O O Si O O O O Si O O O O O O Si O Si O O O O O Si O O O O Si O O Si O O Si O Si Si O O O Si Si Si Si O Si Si O Si O O O Si Si O O O O O O O O O O Hf O O O Hf Hf Hf O O O Hf O O O O Hf Hf Hf Hf O Hf Hf O O O O O Hf Hf O O O Hf Hf Hf O O O O O O O Hf O O O O O O O Hf O O Hf Hf Hf O O Hf O O O O Hf O O O O O O Hf O O O Th Th O O O O O Th O Th O Mg Th O Th Mg O O O", "tags": "1001110111111100000110001101011101111010101110000101000111010000011100012222111221212111111121221122212122212222111211122112121221112211221122121111111111111111111111", "positions_angstrom": [[4.653, 10.11, 12.118], [4.524, 10.298, 5.703], [1.972, 4.996, 6.249], [3.087, 10.469, 9.582], [1.178, 4.64, 10.19], [3.266, 3.418, 12.607], [3.104, 3.962, 6.82], [0.454, 5.68, 11.214], [5.846, 9.81, 11.149], [0.978, 9.014, 9.665], [7.252, 6.184, 12.816], [8.257, 0.498, 15.003], [1.844, 2.613, 12.761], [7.47, 2.403, 9.615], [4.598, 0.019, 7.341], [3.506, 0.895, 5.04], [0.924, 6.164, 6.715], [7.426, 4.479, 6.097], [9.435, 8.549, 8.413], [1.756, 6.247, 12.138], [6.919, 0.528, 11.279], [1.912, 10.171, 6.645], [0.801, 6.593, 8.284], [9.848, 1.529, 6.048], [9.442, 0.221, 13.862], [6.084, 7.311, 12.551], [3.828, 8.836, 5.479], [9.198, 2.001, 11.598], [4.62, 3.964, 6.152], [4.445, 2.376, 13.033], [2.893, 8.407, 11.253], [0.106, 7.769, 9.181], [3.237, 8.404, 7.998], [3.334, 4.683, 13.568], [4.66, 6.649, 12.118], [3.273, 6.203, 10.029], [2.111, 9.66, 10.595], [7.57, 10.186, 7.297], [9.703, 4.97, 12.055], [2.565, 8.672, 6.524], [8.287, 9.862, 16.124], [9.697, 3.078, 6.454], [8.006, 4.905, 12.13], [6.651, 8.428, 11.579], [3.202, 6.886, 11.46], [2.15, 1.126, 5.923], [9.974, 0.565, 7.361], [9.91, 5.659, 6.331], [6.497, 2.114, 6.684], [2.811, 4.676, 9.825], [7.138, 0.727, 6.113], [8.16, 1.299, 10.596], [8.919, 4.444, 6.802], [8.658, 4.427, 8.421], [4.135, 9.626, 8.626], [7.37, 3.96, 9.275], [5.416, 9.406, 9.586], [4.417, 7.871, 14.935], [6.092, 4.233, 8.299], [1.606, 10.462, 11.888], [2.488, 2.455, 6.819], [8.942, 10.105, 8.179], [6.124, 3.7, 6.755], [1.508, 7.546, 6.041], [8.492, 1.073, 5.268], [7.363, 4.807, 10.657], [8.869, 0.193, 9.661], [10.201, 6.931, 10.522], [3.309, 4.565, 8.285], [6.03, 0.002, 5.167], [0.724, 1.404, 5.191], [3.485, 3.754, 10.979], [3.249, 3.127, 21.752], [4.999, 4.244, 22.034], [-0.248, 5.654, 21.552], [4.992, 5.615, 23.503], [3.264, 4.564, 17.998], [4.949, 3.359, 18.175], [6.565, 0.738, 19.433], [6.752, 1.661, 23.143], [6.75, 0.404, 21.561], [1.596, 9.873, 19.827], [1.498, 0.364, 23.515], [2.181, 6.0, 14.556], [6.746, 8.378, 21.744], [6.88, 9.571, 18.423], [8.857, 1.978, 15.466], [5.597, 3.485, 15.654], [3.26, 0.706, 19.462], [5.038, 8.504, 18.31], [10.119, 5.895, 19.401], [1.576, 3.336, 18.26], [3.237, 5.655, 21.552], [6.773, 5.935, 19.446], [8.503, 4.242, 22.037], [8.496, 5.617, 23.504], [1.581, 6.315, 16.387], [0.352, 7.158, 14.299], [8.504, 0.365, 23.513], [5.0, 0.365, 23.517], [4.997, 9.495, 22.044], [3.244, 5.976, 19.467], [3.246, 0.403, 21.56], [4.918, 9.838, 19.958], [-0.248, 3.128, 21.754], [3.243, 6.906, 23.137], [1.5, 4.245, 22.04], [-0.108, 0.694, 19.408], [-0.249, 0.405, 21.556], [-0.255, 8.379, 21.747], [5.003, 2.808, 23.563], [1.492, 8.058, 23.567], [8.466, 1.413, 19.496], [5.01, 4.542, 19.883], [10.015, 7.117, 17.635], [3.251, 1.658, 23.143], [0.051, 1.946, 17.803], [0.588, 4.521, 14.62], [0.886, 9.59, 16.044], [1.502, 2.807, 23.57], [4.997, 8.055, 23.565], [8.33, 7.11, 15.77], [4.285, 6.354, 15.492], [6.744, 6.908, 23.133], [3.574, 10.059, 17.831], [6.742, 5.654, 21.548], [10.053, 5.974, 15.875], [8.497, 9.496, 22.04], [-0.249, 1.656, 23.144], [4.892, 1.945, 19.706], [9.786, 9.555, 18.535], [8.327, 8.383, 17.457], [6.753, 3.128, 21.75], [8.493, 8.057, 23.564], [6.494, 7.155, 17.603], [3.316, 2.099, 17.558], [1.495, 9.496, 22.04], [3.245, 8.378, 21.753], [6.372, 1.808, 17.689], [1.467, 4.489, 19.906], [1.496, 5.616, 23.514], [8.501, 2.808, 23.57], [8.401, 7.115, 19.496], [-0.255, 6.909, 23.137], [8.543, 4.554, 15.873], [5.095, 7.094, 19.814], [8.506, 4.514, 19.834], [8.528, 3.017, 17.529], [10.129, 2.726, 13.493], [2.878, 0.344, 14.547], [3.422, 7.363, 18.019], [6.685, 0.838, 14.611], [2.988, 7.989, 14.151], [4.815, 8.972, 16.045], [6.528, 5.586, 15.676], [1.388, 6.951, 19.589], [0.896, 9.348, 13.988], [5.807, 7.827, 14.06], [6.215, 2.631, 13.873], [1.446, 8.452, 17.819], [7.746, 3.712, 13.176], [4.468, 0.782, 15.857], [3.284, 0.789, 12.669], [6.624, 4.578, 17.863], [1.65, 1.918, 19.7], [-0.081, 4.568, 17.781]]}, "run_times": ["melt and quench of 2 cells with the learned potential PET-MAD, 64 runs (166 atoms): 3,061 to 6,061 s each on 4 vCPUs (AMD EPYC, Intel Xeon).", "r²SCAN relaxation, 127 runs (166 atoms): 162 to 914 s each on 16 vCPUs (AMD EPYC, Intel Xeon).", "HSE06 single point, 4 runs (166 atoms): 492 to 948 s each on 16 vCPUs (AMD EPYC, Intel Xeon)."]}